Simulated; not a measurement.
{"formula": "Ca2Co2B2P4O16(OH)2·4H2O", "space_group": "P-1", "property": "a calculation that gave no result", "of": {"calculation": "Bader's analysis"}, "method": {"name": "Bader's analysis, for the crystal as relaxed in r²SCAN+U (U = 2.3 eV on Co)", "program": "dft"}, "notes": ["The remaining notes are on the crystal's structure and ground state.", "In our tests on oxides, the gap in r²SCAN with a U missed measured ones by 0.5 eV on average, and was about as often too wide as too narrow.", "r²SCAN+U can choose the wrong magnetic order, or give one to a crystal that really has none."], "caution": "The crystal's structure or ground state is in some doubt; see the notes after the results.", "structure": {"cell": {"a": 6.571, "b": 7.849, "c": 8.831, "alpha": 69.39, "beta": 83.89, "gamma": 74.23}, "sites": [["Ca", "2i", 0.0821, 0.0514, 0.1582], ["Co", "2i", 0.3244, 0.1759, 0.4036], ["H", "2i", 0.0781, 0.2752, 0.62], ["H", "2i", 0.0881, 0.5707, 0.1196], ["H", "2i", 0.161, 0.3647, 0.8876], ["H", "2i", 0.2677, 0.5541, 0.3207], ["H", "2i", 0.2744, 0.36, 0.6187], ["B", "2i", 0.461, 0.5184, 0.7909], ["P", "2i", 0.2055, 0.7638, 0.5484], ["P", "2i", 0.4388, 0.7885, 0.9349], ["O", "2i", 0.0026, 0.1852, 0.3626], ["O", "2i", 0.032, 0.3272, 0.9299], ["O", "2i", 0.1665, 0.76, 0.382], ["O", "2i", 0.2415, 0.9329, 0.9533], ["O", "2i", 0.2297, 0.2624, 0.5965], ["O", "2i", 0.327, 0.463, 0.2646], ["O", "2i", 0.327, 0.5564, 0.6517], ["O", "2i", 0.3517, 0.8908, 0.5383], ["O", "2i", 0.3635, 0.6496, 0.877], ["O", "2i", 0.3928, 0.1336, 0.1795], ["O", "2i", 0.4573, 0.3259, 0.895]], "relaxed_in": "r²SCAN+U (U = 2.3 eV on Co)", "starting_structure": "a calculated one from the Materials Project"}, "ground_state": {"method": "r²SCAN+U", "program": "dft", "energy_above_hull_meV_per_atom": 0, "magnetic_order": "ferromagnetic", "kind_of_order_is_decided_in_this_method": false}, "notes_on_the_results": {"notes": ["The DFT code has no result, since this run didn't finish.", "The remaining notes are on the crystal's structure and ground state.", "The magnetic order is undecided, since the lowest states are too close to rank with confidence."]}, "run_times": {"this_calculation": ["r²SCAN+U single point with Bader charges, stopped by an error, 2 runs (42 atoms, 120 k-points, spin-polarised): 4.2 to 7.1 min each on 16 vCPUs (AMD EPYC).", "r²SCAN+U single point with Bader charges, stopped by an error (42 atoms, 120 k-points, spin-polarised): 5.2 min on 32 vCPUs (AMD EPYC).", "Together these used 5.8 vCPU-hours."]}}